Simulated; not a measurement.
{"formula": "Be3Mn4Si3O12S", "space_group": "P-43n", "property": "the elastic constants, and the bulk, shear and Young's moduli, in a hybrid", "method": {"name": "small strains in a hybrid, starting from the crystal as relaxed in r²SCANh", "program": "dft", "run_in": "r²SCANh", "as_run": ["The DFT code strained the relaxed crystal in r²SCANh. Its stresses aren't corrected for its coarse k-mesh, since we make no such correction for a magnetic insulator."], "in_general": "The crystal is strained slightly along each independent direction, in the hybrid that relaxed it and its own magnetic order. Each cell's atoms are relaxed on a coarse k-mesh, and r²SCAN's change of stress on a fine one corrects for that, except in a magnetic or correlated insulator, or where a strain nearly closes r²SCAN's gap. The moduli are Hill's means at 0 K. The DFT code relaxes the crystal and each strained cell's atoms, and gives the stresses. Our own scripts combine them and fit the constants."}, "notes": ["The DFT code strained the relaxed crystal in r²SCANh. Its stresses aren't corrected for its coarse k-mesh, since we make no such correction for a magnetic insulator."], "values": {"bulk_modulus_in_GPa": 125, "shear_modulus_in_GPa": 48, "Young's_modulus_in_GPa": 127}, "structure": {"cell": {"a": 8.256}, "sites": [["Be", "6c", 0.25, 0.5, 0], ["Mn", "8e", 0.1698, 0.1698, 0.1698], ["Si", "6d", 0.25, 0, 0.5], ["O", "24i", 0.084, 0.3593, 0.641], ["S", "2a", 0, 0, 0]], "relaxed_in": "r²SCANh", "starting_structure": "a calculated one from the Materials Project"}, "notes_on_the_results": {"notes": ["Elastic constants in GPa (atoms relaxed under strains of about 1%, averaged over magnetic domains): C₁₁ = 176, C₁₂ = 99.7, C₄₄ = 56.0.", "A polycrystal, by Hill's mean: bulk modulus 125 GPa, shear modulus 47.9 GPa, Young's modulus 127 GPa, Poisson's ratio 0.33."]}, "run_times": {"this_calculation": ["r²SCANh relaxation in a fixed cell for the elastic constants, 5 runs (46 atoms, 8 k-points, spin-polarised): from 83 s to 2.4 min (both of those: 5 steps) on 16 vCPUs, summing to 9.0 min."]}}